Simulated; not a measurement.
{"formula": "CsSrCuBr4", "space_group": "P2_1/m", "property": "relaxed structure and formation energy", "method": {"name": "r²SCAN+rVV10", "program": "dft"}, "notes": ["A learned potential took the relaxation's first steps, and DFT finished it. No distortion of lower symmetry was looked for, except any that an order of spins or orbitals brings, so the crystal may be unstable against one.", "The hull is built from a list of measured and predicted phases of these elements, in the same method. Most of those were relaxed by a learned potential and then loosely by DFT, which in a few left the potential's cell as it was.", "In our tests the cohesive energies of 22 transition metals missed by 0.4 eV per atom on average, and a compound carries its elements' errors in proportion.", "A label such as Br1 counts that element's sites, in the structure's order.", "The formation energy is relative to bcc Cs, fcc Sr (ferromagnetic in r²SCAN+rVV10, unlike the real metal; the moments lower that metal by about 8 meV per Sr atom), fcc Cu and solid Br₂.", "Our list of phases has no other structure of this formula, so none was compared.", "r²SCAN binds monovalent Cu in halides too weakly against divalent Cu and the metal, by 0.3 to 0.5 eV for each Cu atom in our tests against measurement. So it makes the real CuCl, CuBr and CuI unstable, and halides with less Cu too stable.", "r²SCAN+rVV10 puts Cu's and Ag's filled d levels too high, so such a compound's gap is typically 1 to 2 eV too narrow, and can close."], "structure": {"cell": {"a": 6.689, "b": 7.351, "c": 9.829, "beta": 111.9}, "sites": [["Cs", "2e", 0.2447, 0.25, 0.0592], ["Sr", "2e", 0.2287, 0.25, 0.5541], ["Cu", "2e", 0.793, 0.25, 0.6844], ["Br", "2e", 0.5724, 0.25, 0.4259], ["Br", "2e", 0.6148, 0.25, 0.8554], ["Br", "4f", 0.0373, 0.5107, 0.7186]], "relaxed_in": "r²SCAN+rVV10", "before_relaxation": {"source": "a calculated one from the Alexandria database", "space_group": "P2_1/m", "cell": {"a": 6.963, "b": 7.532, "c": 9.932, "beta": 110.46}, "sites": [["Cs", "2e", 0.2478, 0.25, 0.0583], ["Sr", "2e", 0.2297, 0.25, 0.5539], ["Cu", "2e", 0.7864, 0.25, 0.6777], ["Br", "2e", 0.5633, 0.25, 0.4236], ["Br", "2e", 0.6002, 0.25, 0.8453], ["Br", "4f", 0.0237, 0.5061, 0.7109]]}}, "values": {"formation_energy_eV_per_atom": -1.736, "energy_above_hull_meV_per_atom": 15, "cohesive_energy_eV_per_atom": 3.56, "band_gap_eV": 2.9, "gap_is_direct": false, "least_direct_gap_eV": 2.97, "density_g_per_cm3": 4.47, "volume_Å3_per_atom": 32.03, "magnetic_order": "none", "dimensions_of_bonding": 3, "is_polar": false, "nearest_neighbours_Å": {"Cu–Br": 2.4, "Sr–Br": 3.01, "Cs–Br": 3.45}, "neighbours": {"Cs": "9 Br at 3.45 to 3.93 Å and 1 Cu at 3.79 Å", "Sr": "8 Br (6 at 3.01 to 3.14 and 2 at 3.89 Å) and 2 Cu at 3.50 and 3.59 Å [1 more Br at 4.09 Å]", "Cu": "4 Br (1 at 2.40, 1 at 2.42 and 2 at 2.46 Å) [CuBr₄ tetrahedron, angles 102 to 118°]", "Br1": "1 Cu at 2.42 Å, 3 Sr (1 at 3.01 and 2 at 3.89 Å) and 1 Cs at 3.45 Å", "Br2": "1 Cu at 2.40 Å, 1 Sr at 3.12 Å and 4 Cs (1 at 3.72, 2 at 3.81 and 1 at 3.93 Å)", "Br3": "1 Cu at 2.46 Å, 2 Sr at 3.08 and 3.14 Å and 2 Cs at 3.65 and 3.81 Å"}, "lowest_mixture_of_other_formulas": [{"formula": "CsSr2Br5", "space_group": "P2_1/c", "share_of_atoms": 0.571, "formation_energy_eV_per_atom": -2.363, "structure_is_by_analogy": true}, {"formula": "CsCu2Br4", "space_group": "I4/m", "share_of_atoms": 0.286, "formation_energy_eV_per_atom": -0.904, "structure_is_from": "Alexandria"}, {"formula": "Cs3Cu2Br5", "space_group": "Pnma", "share_of_atoms": 0.102, "formation_energy_eV_per_atom": -1.389, "structure_is_from": "the Materials Project"}, {"formula": "Cu", "share_of_atoms": 0.041}], "energy_above_that_mixture_meV_per_atom": 15}, "notes_on_the_results": {"notes": ["Through its 8 Br, Sr shares edges with 4 Sr and 4 Cu, and corners with 2 Sr. Through its 4 Br, Cu shares edges with 4 Sr. That count leaves out Cs.", "No moments survive from a start with parallel spins.", "The band gap is indirect, from the zone-boundary point k = (0.5, 0, 0) to Γ. The least direct gap lies at Γ. Here k is in the reciprocal axes of the conventional cell."], "on_the_method": {"known_error": "On compounds with a large volume per atom in our tests, it missed measured formation enthalpies by 0.06 eV per atom and volumes by 1.7% on average. Its competing phases and elements may have used any of our builds. Put on one zero, their energies agreed within 0.13 meV per atom in nine of ten, but about one magnetic run in fifty ended in another state."}}, "run_times": {"relaxation_and_ground_state": ["The learned potential PET-MAD, first guess at the structure, which DFT may not use (14 atoms): 13 s on 4 vCPUs (AMD EPYC).", "r²SCAN+rVV10 single point (14 atoms, 24 k-points, spin-polarised): 37 s on 4 vCPUs (Intel Xeon).", "r²SCAN+rVV10 single point (14 atoms, 90 k-points): 5 s on 16 vCPUs (AMD EPYC).", "r²SCAN+rVV10 relaxation (14 atoms, 24 k-points, 6 steps): 17 s on 16 vCPUs (Intel Xeon).", "r²SCAN+rVV10 single point with band energies, 2 runs (14 atoms, 24 k-points): 16 s (bands at 21 k-points) and 19 s (bands at 76 k-points) on 16 vCPUs (Intel Xeon).", "Together these used 19 vCPU-minutes."]}}